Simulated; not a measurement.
{"property": "adsorption energy", "adsorbate": "N2", "adsorbate_name": "nitrogen", "adsorbate_formula": "N2", "surface": "Mo(110), with half a layer of O in threefold hollows (2×1)", "series": ["Adsorption of light diatomic gases on Mo(110), with half a layer of O in threefold hollows (2×1), changing the molecule", "Adsorption of N2 on metals with adsorbed O, changing the metal, with its usual cover of O", "Adsorption of N2 on the metals, nitrides and oxides that meet in selective deposition, changing the surface"], "definition": "The energy of the slab with one adsorbate, less those of the relaxed clean slab and the free adsorbate, so that a negative one means binding. It has no zero-point, thermal or spin–orbit term.", "method": "Plane-wave PAW DFT, with a dipole correction and Gaussian smearing of 0.2 eV, extrapolated to none. r²SCAN+rVV10 relaxed the slabs at a cutoff of 570 eV with a Γ-centred 3×3 mesh. rev-vdW-DF2, vdW-DF2 and RPBE each relaxed the lowest structure and its references again, with no search of its own (so a looser form may be lower in it) and with the slab scaled to its own lattice, at 510 eV (570 for vdW-DF2). The free adsorbate is in a box, at Γ with 0.01 eV of smearing. The DFT code's cutoffs are the middle of a smooth edge, and its single points have its search for lower electronic states. The slab's runs have no spin.", "slab": "The slab was cut from the bulk crystal, with 4 atomic layers. The lowest 2 are held at the bulk's places. Its cell has 64 Mo and 8 O, and one adsorbate on one side, which is 0.89 per nm².", "search": "The learned potential PET-MAD with D3 and another learned potential proposed poses from 208 starts and 24 further moves. DFT took a few steps in 10 trials, and went on to relax 4. The search was for the whole molecule, and didn't look for its reactions, whose products may lie much lower. Starts were put in contact, so a barrier may lie between the gas and a structure here.", "known_errors": "This sort of face wasn't checked against measurements. On others r²SCAN+rVV10 mostly bound small adsorbates too strongly, with mean errors of 23% for atoms, radicals and CO on bare metals, 31% for other molecules there and 41% on bare conducting compounds. Against the RPA on its own structures, on Cu, Ru, Mo and TiN, r²SCAN+rVV10 bound molecules more strongly by 0.42 eV on average (44%, in 38 cases), and atoms and radicals by 0.45 eV (12%, in 17). rev-vdW-DF2 did so by 21% and 13%. In 70 random cases, two searches that were at least as thorough as this one differed by over 0.05 eV in five (by up to 1.2 eV, or about 50%), and in a sixth only one of them found a minimum with the molecule whole. So a lower structure is missed in a few per cent or more. In 25 cases, 1.3 to 2 times the area moved the energy by 0.02 eV on average (1%), and 0.19 at most. On ten metallic faces two more held layers moved CO's and O's energies by 0.06 eV on average (2%), and by 0.13 at most.", "notes": ["The pattern of O is borrowed from W(110)."], "adsorption_energy_eV": {"r²SCAN+rVV10": -0.36, "rev-vdW-DF2": -0.32, "vdW-DF2": -0.12, "RPBE": 0.12}, "agreement": "The functionals disagree on the sign, which is negative only in r²SCAN+rVV10, rev-vdW-DF2 and vdW-DF2. They span 0.48 eV, or 133% of r²SCAN+rVV10's value.", "in_r²SCAN+rVV10": {"geometry": {"about": "A bond here is a distance within 0.4 Å of the sum of two covalent radii, or 0.3 Å with H.", "binding": "1 of its N is bonded to 1 Mo of the surface.", "bonds_to_the_surface": {"adsorbate N to surface Mo (which had 1 O among its neighbours)": {"ang": [2.15], "bond_index_ICOBI": [0.4]}}, "height_of_its_lowest_N_over_the_outermost_O_ang": 1.02, "its_most_changed_bonds_free_and_adsorbed_ang": {"N–N": [[1.092, 1.106]]}, "largest_move_in_the_slab_but_for_H_ang": {"Mo": 0.15}, "shortest_distance_to_its_periodic_images_ang": 10.69}, "parts_of_the_energy_eV": {"straining_the_slab": 0.19, "straining_the_adsorbate": 0.01, "joining_the_two_in_those_shapes": -0.56}, "rVV10's_term_within_the_whole_eV": -0.17, "bader_charges_e": {"net_on_the_adsorbate's_atoms": -0.19, "at_its_closest_bonds_before_and_after": {"adsorbate N": [0.0, -0.29], "surface Mo (which had 1 O among its neighbours)": [0.37, 0.54]}}, "dipole_of_the_free_adsorbate_debye": 0.0, "work_function_clean_and_covered_eV": [5.17, 5.14], "d_band_centre_of_the_clean_site_from_the_fermi_level_eV": {"Mo": -0.37}, "vibrations": {"about": "Harmonic and unscaled. The slab is fixed. Modes against the surface are rough, and those under 100 cm⁻¹ aren't listed.", "free_per_cm": [2430], "adsorbed_per_cm": [2228, 355, 291, 229], "change_of_zero_point_energy_on_adsorption_eV": 0.05}, "other_relaxed_structures": [{"binding": "1 of its N is bonded to 3 Mo of the surface; 1 of its N is bonded to 2 Mo of the surface.", "closest_bonds": ["adsorbate N to surface Mo (which had 1 O among its neighbours), 1.99 Å", "adsorbate N to surface Mo (which had 2 O among its neighbours), 2.17 Å"], "energy_from_the_same_zero_eV": -0.2}, {"binding": "1 of its N is bonded to 1 Mo of the surface. Within the slab 1 Mo–O bond opened and 1 Mo–O bond formed.", "closest_bonds": ["adsorbate N to surface Mo (which had 1 O among its neighbours), 2.12 Å"], "energy_from_the_same_zero_eV": -0.18}, {"binding": "No atom of it is within bonding distance of the surface, and it has no ordinary hydrogen bond.", "energy_from_the_same_zero_eV": -0.15}], "structure": {"about": "In Å, from the slab's nearest atom, with z along the outward normal.", "cell_ang": [[10.891, 0.0, 0.0], [-3.63, 10.268, 0.0], [0.0, 0.0, 25.0]], "adsorbate": ["N -0.84 -0.28 3.14", "N -0.59 -0.21 2.06"], "nearest_atoms_of_the_slab": ["Mo 0.00 0.00 0.00", "O 1.57 0.93 1.07", "Mo -2.60 -0.07 -0.10", "O -3.08 -1.69 1.04", "Mo -1.66 -2.64 -0.08", "O 2.37 -1.69 1.05", "Mo 0.95 -2.52 -0.13", "Mo -0.87 2.62 -0.15", "O -4.00 0.88 1.04", "O 0.55 3.45 1.03"]}}, "as_the_other_functionals_relaxed_it": {"rev-vdW-DF2": {"lattice_longer_by_percent": 0.1, "bond_from_its_N_to_Mo_ang": 2.14}, "vdW-DF2": {"lattice_longer_by_percent": 2.7, "bond_from_its_N_to_Mo_ang": 2.29}, "RPBE": {"lattice_longer_by_percent": 1.0, "bond_from_its_N_to_Mo_ang": 2.19}}, "orbital_levels_from_the_vacuum_eV": {"about": "An empty level within 1.2 eV of the vacuum is left out.", "r²SCAN+rVV10": {"free_adsorbate": {"highest_filled": -10.7, "lowest_empty": -1.54}}}, "runs_below": "They are those on the slab with its adsorbate, and any that ran out of memory. The references' had like inputs, and are left out with their warnings. The first steps were stopped after six on purpose, which the DFT code can call a failure.", "run_times": ["relaxations with a learned potential, and not DFT (74 atoms): 14 s on one shared H100.", "search for poses with the learned potential PET-MAD-S 1.6.0 and D3 (74 atoms): 478 s on 16 vCPUs (AMD EPYC).", "r²SCAN+rVV10 first steps from several poses in the DFT code, 3 runs (74 atoms): 762 to 2,407 s each on 8 vCPUs (AMD EPYC, Intel Xeon).", "r²SCAN+rVV10 relaxation, 3 runs (74 atoms): 174 to 329 s each on 8 vCPUs (AMD EPYC).", "r²SCAN+rVV10 forces at displaced structures, for vibrations, in the DFT code (74 atoms): 5,408 s on 8 vCPUs (Intel Xeon).", "run in the DFT code that needed more memory, 2 runs: 434 to 453 s each on 8 vCPUs (AMD EPYC).", "r²SCAN+rVV10 single point (74 atoms): 308 s on 16 vCPUs (AMD EPYC).", "r²SCAN+rVV10 single point, 3 runs (74 atoms): 308 to 396 s each on 8 vCPUs (AMD EPYC).", "rev-vdW-DF2 relaxation (74 atoms): 391 s on 8 vCPUs (AMD EPYC).", "rev-vdW-DF2 single point (74 atoms): 185 s on 8 vCPUs (Intel Xeon).", "vdW-DF2 relaxation (74 atoms): 559 s on 8 vCPUs (Intel Xeon).", "vdW-DF2 single point (74 atoms): 84 s on 8 vCPUs (AMD EPYC).", "RPBE relaxation (74 atoms): 201 s on 8 vCPUs (AMD EPYC).", "RPBE single point (74 atoms): 155 s on 8 vCPUs (Intel Xeon)."]}